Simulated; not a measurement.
{"formula": "BaAgAuS2", "space_group": "Cmme", "property": "large polarons", "method": {"name": "r²SCAN, by Fröhlich's model and Feynman's solution of it, from the band masses, the Born charges and the vibrations at Γ", "program": "dft", "known_error": "In our tests on six simple semiconductors and halides, the electrons' coupling lay within 20% of the value that follows from measurements in five (listed by Devreese, arXiv:cond-mat/0004497) and was half of it in CuCl (whose measured phonon we took from memory), and holes, edges of d or f bands and compounds of Pb, Bi or Po weren't tested."}, "notes": ["Spin–orbit coupling is left out. Where an edge is made of the levels of Au, other than s levels, it can change that carrier's mass severalfold, and the other values change with the mass.", "Masses are in electron masses, at the polar phonons' energy from each band edge, and α is the Fröhlich coupling. The model leaves out short-range forces, which can trap a carrier whatever its α.", "Here k is in the reciprocal vectors of the cell that is given.", "The remaining notes are on the crystal's structure and ground state.", "r²SCAN puts Cu's and Ag's filled d levels too high, so such a compound's gap is typically 0.6 to 1.1 eV too narrow, and can close."], "caution": "Some of these results are doubtful; see the notes after them.", "structure": {"cell": {"a": 6.034, "b": 14.048, "c": 5.514}, "sites": [["Ag", "4a", 0.25, 0, 0], ["Ba", "4g", 0, 0.25, 0.2545], ["Au", "4d", 0, 0, 0.5], ["S", "8m", 0, 0.1326, 0.7581]], "relaxed_in": "r²SCAN", "starting_structure": "a calculated one from the Alexandria database"}, "values": {"electron_frohlich_coupling": 1.93, "electron_polaron_binding_meV": 41, "electron_polaron_mass_m_e": 0.81, "hole_frohlich_coupling": 1.58, "hole_polaron_binding_meV": 34, "hole_polaron_mass_m_e": 0.56, "mean_longitudinal_polar_phonon_meV": 20}, "ground_state": {"method": "r²SCAN", "program": "dft", "energy_above_hull_meV_per_atom": 37, "magnetic_order": "none"}, "notes_on_the_results": {"notes": ["ε∞ is 7.24 and ε₀ is 22.1, and 1/ε∞ − 1/ε₀, as a mean over directions, is 0.0914. The longitudinal polar modes that screen most lie between 9 and 40 meV. One mean stands for them only roughly.", "Electrons, at the zone-boundary point k = (0, 0, 0.5): the conductivity mass is 0.50, and α uses ⟨√m⟩² = 0.62. Summed over the polar modes, α is 1.93, and with a mean phonon of 20 meV the length √(ħ/2mω) is 17.3 Å. The polaron is bound by 40.5 meV, and its mass is 0.81. With the band's anisotropy, the coupling is taken to add to the polaron's mass as α = 2.40 would in a round band. By direction and band, the masses run from about 0.23 to 1.4 or more, so one mass stands for them only roughly. Another valley at a point near k = (0.55, 0, 0.41), 0.11 eV further from the gap, is left out.", "Holes, at the zone-boundary point k = (0, 0, 0.5): the conductivity mass is 0.39, and α uses ⟨√m⟩² = 0.45. Summed over the polar modes, α is 1.58, and with a mean phonon of 21 meV the length √(ħ/2mω) is 20.2 Å. The polaron is bound by 33.6 meV, and its mass is 0.56. With the band's anisotropy, the coupling is taken to add to the polaron's mass as α = 1.95 would in a round band. By direction and band, the masses run from about 0.22 to 1.4 or more, so one mass stands for them only roughly.", "With so narrow a calculated gap, ε∞ and a light band's mass can be far off, and the polarons' values with them."]}, "run_times": {"this_property": ["r²SCAN DFPT Γ-point phonons, permittivity and Born charges with their ground state (10 atoms, 90 k-points, further k-points of its own for the field's response): 1.9 min on 16 vCPUs (Intel Xeon).", "r²SCAN single point with band energies, 4 runs (10 atoms, 48 k-points): from 17 s (bands at 11 k-points) to 46 s (bands at 56 k-points) on 4 vCPUs (Intel Xeon), summing to 1.7 min.", "Together these used 38 vCPU-minutes."]}}